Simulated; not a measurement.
{"material": "RhGa on ZnTe(001)", "family": "metallic compounds on III–V and II–VI semiconductors", "design": {"semiconductor": "ZnTe", "face": "(001)", "contact": "RhGa"}, "name": "RhGa on ZnTe(001)", "semiconductor": "ZnTe", "semiconductor_face": "(001)", "contact": "RhGa", "contact_structure": "relaxed from COD 1540930", "contact_space_group": "Pm-3m", "spin": "none, so any magnetic order is left out", "terminating_element": null, "segregated_element": null, "method": "Periodic cells of alternating semiconductor and contact, each with two interfaces and its own orientation of the contact, which takes the strain. The learned potential PET-MAD chose each cell's endings and arrangement. Our DFT code then relaxed all but the semiconductor's middle in r²SCAN (PAW, 480 eV). A barrier joins r²SCAN's Fermi level to the bulk's HSE06 band edges through the electrostatic potential in that middle, with spin–orbit coupling in the valence edge. It and the interface energy are means of the cell's two interfaces. The interface energy is against the bulk semiconductor and the strained contact, whose strain energy is the learned potential's, at the chemical potentials given, which are in the middle of any range that is left free, and against the pure element for any added atoms. That with no reservoir has each cell at the potentials that favour it least, of those that the two crystals allow. A relaxation has settled once its forces are under 0.12 eV/Å and the next step promises under 0.03 eV, or once they are under 0.35 eV/Å and two steps have gained under 0.03 eV.", "check_against_measurements": {"summary": "This method failed its comparison with measurements on such contacts. Against 47 published barriers of cleanly laid contacts on III–V crystals, nearly all pure metals and two on an antimony-covered face, it was 0.30 eV off (root mean square), and 0.19 eV too low on average. The difference between two contacts on one crystal was 0.22 eV off, which is worse than the 0.17 eV of predicting none, though the difference between two semiconductors under one metal did beat that. These compounds, the ordered alloys and interface energies are unchecked. So these values are this method's, and aren't known to be a real contact's.", "properties": {}}, "notes": ["every interface is clean and at 0 K; the search lets the outer 3 to 4 Å of each crystal mix, which for a reactive metal can take up most or all of the contact, as that may be only 11 Å thick", "the search is short and can miss the lowest arrangement, and the barriers have no image lowering or band bending", "the k-mesh is shifted to leave out the zone's centre, so states at a band's very edge aren't sampled; a negative barrier means that the Fermi level lies in the band, and its size is rough", "VASP supplied the band edges' small steps from the k-mesh to the true extrema, and the spin–orbit shift", "the comparison with measurements above has no II–VI crystal; in a separate one, electron barriers on ZnS, ZnTe and CdTe were nearly 0.4 eV too low"], "caution": "Some of these results are doubtful; see the notes after them.", "electron_barrier_eV": 1.28, "hole_barrier_eV": 0.68, "hse06_band_gap_eV": 1.96, "interface_energy_J_per_m2": 0.97, "interface_energy_with_no_reservoir_J_per_m2": 1.19, "values_are": "means over the cells", "cells_without_a_result": 0, "barrier_standard_error_eV": 0.1, "barrier_standard_error_is": "from the difference between a cell's two interfaces", "chemical_potentials_against_the_elements_eV": {"Zn": -0.57, "Te": -0.57, "Rh": -0.73, "Ga": -0.73}, "cells": [{"contact_face": "(110)", "contact_strains_percent": [1.8, -4.0], "area_angstrom2": 74.8, "formula": "Ga42Rh42Te32Zn32", "electron_barrier_eV": 1.13, "hole_barrier_eV": 0.83, "interface_energy_J_per_m2": 0.84, "rough_electron_barriers_at_the_semiconductors_upper_and_lower_faces_from_the_field_in_its_middle_eV": [1.4, 0.87], "k_mesh": [4, 4, 1], "largest_force_eV_per_angstrom": 0.072, "relaxation_settled": true, "thickest_mixed_layer_angstrom": 0.0, "contact_atoms": 84, "contact_atoms_over_3.6_angstrom_from_the_semiconductors": 64, "structure_from_the_learned_potential": {"lattice_angstrom": [[8.647, 0.0, 0.0], [0.0, 8.647, 0.0], [-4.326, -0.72, 40.436]], "species": ["Ga", "Ga", "Ga", "Ga", "Ga", "Ga", "Rh", "Rh", "Rh", "Rh", "Rh", "Rh", "Rh", "Rh", "Rh", "Rh", "Ga", "Ga", "Ga", "Ga", "Ga", "Ga", "Rh", "Rh", "Te", "Te", "Te", "Te", "Zn", "Zn", "Zn", "Zn", "Te", "Te", "Te", "Te", "Zn", "Zn", "Zn", "Zn", "Te", "Te", "Te", "Te", "Zn", "Zn", "Zn", "Zn", "Te", "Te", "Te", "Te", "Zn", "Zn", "Zn", "Zn", "Te", "Te", "Te", "Te", "Zn", "Zn", "Zn", "Zn", "Te", "Te", "Te", "Te", "Zn", "Zn", "Zn", "Zn", "Te", "Te", "Te", "Te", "Zn", "Zn", "Zn", "Zn", "Te", "Te", "Te", "Te", "Zn", "Zn", "Zn", "Zn", "Ga", "Ga", "Ga", "Ga", "Ga", "Ga", "Rh", "Rh", "Rh", "Rh", "Rh", "Rh", "Rh", "Rh", "Rh", "Rh", "Rh", "Rh", "Ga", "Ga", "Ga", "Ga", "Ga", "Ga", "Rh", "Ga", "Rh", "Ga", "Rh", "Ga", "Rh", "Ga", "Rh", "Ga", "Rh", "Ga", "Rh", "Ga", "Rh", "Ga", "Rh", "Ga", "Rh", "Ga", "Rh", "Ga", "Rh", "Ga", "Rh", "Ga", "Rh", "Ga", "Rh", "Ga", "Rh", "Ga", "Rh", "Ga", "Rh", "Ga"], "cartesian_positions_angstrom": [[6.485, 2.167, -14.51], [2.162, 2.167, -14.51], [6.483, 5.106, -14.457], [2.159, 7.874, -14.461], [2.159, 5.106, -14.457], [6.483, 7.874, -14.462], [8.647, 0.704, -14.568], [4.323, 0.704, -14.568], [4.324, 3.627, -14.568], [8.648, 3.628, -14.568], [4.318, 6.49, -14.65], [8.641, 6.49, -14.65], [2.163, 0.686, -12.432], [6.486, 0.686, -12.432], [6.49, 3.644, -12.428], [2.167, 3.645, -12.428], [4.328, 7.86, -12.404], [4.33, 5.123, -12.404], [8.654, 5.123, -12.404], [8.653, 7.86, -12.404], [8.65, 2.166, -12.34], [4.326, 2.166, -12.34], [6.497, 6.488, -11.694], [2.174, 6.489, -11.691], [6.482, 8.487, -9.926], [6.478, 4.494, -9.924], [2.159, 8.488, -9.926], [2.156, 4.494, -9.924], [4.32, 8.621, -8.425], [8.643, 8.621, -8.425], [4.317, 4.355, -8.424], [8.641, 4.355, -8.424], [4.324, 6.489, -6.867], [4.324, 2.165, -6.936], [0.001, 6.489, -6.867], [0.0, 2.165, -6.936], [6.486, 2.162, -5.35], [6.486, 6.486, -5.35], [2.162, 2.162, -5.35], [2.162, 6.486, -5.35], [6.486, 4.324, -3.822], [6.486, 8.647, -3.822], [2.162, 4.324, -3.822], [2.162, 8.647, -3.822], [0.0, 0.0, -2.293], [0.0, 4.324, -2.293], [4.324, 0.0, -2.293], [4.324, 4.324, -2.293], [0.0, 2.162, -0.764], [0.0, 6.486, -0.764], [4.324, 2.162, -0.764], [4.324, 6.486, -0.764], [2.162, 6.486, 0.764], [2.162, 2.162, 0.764], [6.486, 6.486, 0.764], [6.486, 2.162, 0.764], [2.162, 8.647, 2.293], [2.162, 4.324, 2.293], [6.486, 8.647, 2.293], [6.486, 4.324, 2.293], [4.324, 4.324, 3.822], [4.324, 0.0, 3.822], [8.647, 4.324, 3.822], [8.647, 0.0, 3.822], [4.324, 6.486, 5.35], [4.324, 2.162, 5.35], [8.647, 6.486, 5.35], [8.647, 2.162, 5.35], [6.486, 2.179, 6.882], [6.486, 6.466, 6.88], [2.162, 2.18, 6.884], [2.162, 6.466, 6.882], [2.158, 8.644, 8.362], [6.482, 8.644, 8.359], [2.158, 4.324, 8.451], [6.484, 4.324, 8.445], [8.642, 8.643, 9.873], [4.319, 8.643, 9.872], [-0.004, 4.32, 10.005], [4.322, 4.32, 10.003], [4.314, 2.093, 11.47], [8.642, 2.092, 11.472], [8.643, 6.546, 11.472], [4.314, 6.545, 11.47], [2.155, 7.048, 13.059], [6.479, 7.048, 13.058], [2.154, 1.608, 13.059], [6.478, 1.608, 13.058], [-0.004, 4.328, 14.992], [4.32, 4.328, 14.992], [4.318, 7.195, 15.074], [-0.006, 7.195, 15.074], [4.318, 1.464, 15.075], [-0.006, 1.464, 15.075], [6.479, 0.005, 15.112], [2.155, 0.005, 15.113], [6.481, 5.757, 15.295], [2.157, 5.757, 15.296], [2.157, 2.9, 15.296], [6.481, 2.9, 15.296], [-0.007, 0.005, 17.34], [4.316, 0.005, 17.34], [4.316, 5.77, 17.39], [-0.008, 5.77, 17.39], [4.316, 2.885, 17.393], [-0.008, 2.885, 17.393], [6.479, 7.225, 17.289], [2.155, 7.225, 17.289], [2.155, 1.432, 17.29], [6.479, 1.432, 17.29], [6.478, 4.328, 17.351], [2.155, 4.328, 17.351], [6.476, 0.005, 19.472], [-0.008, 7.218, 19.454], [2.153, 0.005, 19.472], [4.315, 7.218, 19.454], [6.476, 2.88, 19.496], [-0.008, 1.443, 19.457], [2.153, 2.88, 19.496], [4.315, 1.443, 19.457], [6.476, 5.776, 19.49], [-0.008, 4.326, 19.468], [2.153, 5.776, 19.49], [4.315, 4.326, 19.468], [4.315, 0.009, 21.605], [6.477, 7.217, 21.614], [-0.009, 0.009, 21.605], [2.154, 7.217, 21.614], [4.315, 2.881, 21.612], [6.478, 1.443, 21.623], [-0.009, 2.881, 21.612], [2.154, 1.443, 21.623], [4.314, 5.771, 21.591], [6.477, 4.328, 21.616], [-0.01, 5.771, 21.592], [2.154, 4.328, 21.616], [2.155, 0.006, 23.759], [4.316, 7.221, 23.726], [6.479, 0.006, 23.759], [-0.008, 7.221, 23.726], [2.156, 2.886, 23.759], [4.318, 1.446, 23.766], [6.479, 2.886, 23.758], [-0.006, 1.446, 23.766], [2.152, 5.77, 23.723], [4.316, 4.321, 23.726], [6.476, 5.77, 23.724], [-0.007, 4.321, 23.726]]}, "structure_relaxed_in_r2scan": {"lattice_angstrom": [[8.647, 0.0, 0.0], [0.0, 8.647, 0.0], [-4.329, -0.729, 40.45]], "species": ["Ga", "Ga", "Ga", "Ga", "Ga", "Ga", "Rh", "Rh", "Rh", "Rh", "Rh", "Rh", "Rh", "Rh", "Rh", "Rh", "Ga", "Ga", "Ga", "Ga", "Ga", "Ga", "Rh", "Rh", "Te", "Te", "Te", "Te", "Zn", "Zn", "Zn", "Zn", "Te", "Te", "Te", "Te", "Zn", "Zn", "Zn", "Zn", "Te", "Te", "Te", "Te", "Zn", "Zn", "Zn", "Zn", "Te", "Te", "Te", "Te", "Zn", "Zn", "Zn", "Zn", "Te", "Te", "Te", "Te", "Zn", "Zn", "Zn", "Zn", "Te", "Te", "Te", "Te", "Zn", "Zn", "Zn", "Zn", "Te", "Te", "Te", "Te", "Zn", "Zn", "Zn", "Zn", "Te", "Te", "Te", "Te", "Zn", "Zn", "Zn", "Zn", "Ga", "Ga", "Ga", "Ga", "Ga", "Ga", "Rh", "Rh", "Rh", "Rh", "Rh", "Rh", "Rh", "Rh", "Rh", "Rh", "Rh", "Rh", "Ga", "Ga", "Ga", "Ga", "Ga", "Ga", "Rh", "Ga", "Rh", "Ga", "Rh", "Ga", "Rh", "Ga", "Rh", "Ga", "Rh", "Ga", "Rh", "Ga", "Rh", "Ga", "Rh", "Ga", "Rh", "Ga", "Rh", "Ga", "Rh", "Ga", "Rh", "Ga", "Rh", "Ga", "Rh", "Ga", "Rh", "Ga", "Rh", "Ga", "Rh", "Ga"], "cartesian_positions_angstrom": [[6.483, 2.17, -14.503], [2.159, 2.17, -14.503], [6.483, 5.131, -14.466], [2.159, 7.855, -14.469], [2.159, 5.131, -14.466], [6.483, 7.855, -14.469], [8.645, 0.709, -14.574], [4.321, 0.709, -14.574], [4.321, 3.631, -14.574], [8.645, 3.631, -14.574], [4.32, 6.495, -14.716], [8.644, 6.495, -14.716], [2.16, 0.668, -12.445], [6.484, 0.668, -12.445], [6.484, 3.665, -12.443], [2.16, 3.665, -12.443], [4.323, 7.814, -12.409], [4.323, 5.169, -12.411], [8.646, 5.169, -12.411], [8.646, 7.814, -12.409], [8.646, 2.169, -12.366], [4.322, 2.169, -12.366], [6.485, 6.49, -11.651], [2.161, 6.49, -11.651], [6.485, 8.491, -9.933], [6.485, 4.49, -9.934], [2.162, 8.491, -9.933], [2.162, 4.49, -9.934], [4.324, 8.616, -8.423], [8.648, 8.616, -8.423], [4.323, 4.359, -8.422], [8.647, 4.359, -8.422], [4.324, 6.488, -6.856], [4.324, 2.164, -6.927], [0.0, 6.488, -6.856], [0.0, 2.164, -6.927], [6.486, 2.162, -5.35], [6.486, 6.486, -5.35], [2.162, 2.162, -5.35], [2.162, 6.486, -5.35], [6.486, 4.324, -3.822], [6.486, 8.647, -3.822], [2.162, 4.324, -3.822], [2.162, 8.647, -3.822], [0.0, 0.0, -2.293], [0.0, 4.324, -2.293], [4.324, 0.0, -2.293], [4.324, 4.324, -2.293], [0.0, 2.162, -0.764], [0.0, 6.486, -0.764], [4.324, 2.162, -0.764], [4.324, 6.486, -0.764], [2.162, 6.486, 0.764], [2.162, 2.162, 0.764], [6.486, 6.486, 0.764], [6.486, 2.162, 0.764], [2.162, 8.647, 2.293], [2.162, 4.324, 2.293], [6.486, 8.647, 2.293], [6.486, 4.324, 2.293], [4.324, 4.324, 3.822], [4.324, 0.0, 3.822], [8.647, 4.324, 3.822], [8.647, 0.0, 3.822], [4.324, 6.486, 5.35], [4.324, 2.162, 5.35], [8.647, 6.486, 5.35], [8.647, 2.162, 5.35], [6.485, 2.185, 6.887], [6.485, 6.462, 6.887], [2.162, 2.185, 6.886], [2.162, 6.462, 6.886], [2.159, 8.647, 8.357], [6.483, 8.647, 8.358], [2.16, 4.324, 8.458], [6.483, 4.324, 8.458], [8.645, 8.647, 9.866], [4.321, 8.647, 9.866], [-0.002, 4.324, 10.017], [4.321, 4.324, 10.017], [4.319, 2.088, 11.475], [8.643, 2.088, 11.475], [8.643, 6.56, 11.474], [4.32, 6.56, 11.474], [2.157, 6.996, 13.062], [6.48, 6.996, 13.062], [2.156, 1.657, 13.063], [6.48, 1.657, 13.063], [-0.008, 4.322, 14.982], [4.316, 4.322, 14.982], [4.316, 7.188, 15.097], [-0.008, 7.188, 15.097], [4.316, 1.456, 15.096], [-0.008, 1.456, 15.096], [6.478, 0.001, 15.135], [2.154, 0.001, 15.135], [6.477, 5.752, 15.293], [2.154, 5.752, 15.293], [2.154, 2.893, 15.299], [6.477, 2.893, 15.299], [-0.008, -0.0, 17.368], [4.315, -0.0, 17.368], [4.315, 5.767, 17.407], [-0.008, 5.767, 17.407], [4.315, 2.875, 17.418], [-0.008, 2.875, 17.418], [6.477, 7.213, 17.287], [2.154, 7.213, 17.287], [2.154, 1.432, 17.293], [6.477, 1.432, 17.293], [6.477, 4.322, 17.341], [2.154, 4.322, 17.341], [6.477, -0.0, 19.486], [-0.009, 7.208, 19.456], [2.153, -0.0, 19.486], [4.315, 7.208, 19.456], [6.477, 2.875, 19.523], [-0.009, 1.439, 19.466], [2.153, 2.875, 19.523], [4.315, 1.439, 19.466], [6.477, 5.77, 19.492], [-0.009, 4.319, 19.467], [2.153, 5.77, 19.492], [4.315, 4.319, 19.467], [4.315, 0.007, 21.617], [6.477, 7.208, 21.607], [-0.009, 0.007, 21.617], [2.153, 7.208, 21.607], [4.315, 2.874, 21.635], [6.477, 1.438, 21.633], [-0.009, 2.874, 21.635], [2.153, 1.438, 21.633], [4.315, 5.765, 21.577], [6.477, 4.324, 21.611], [-0.008, 5.765, 21.577], [2.153, 4.324, 21.611], [2.154, 0.002, 23.769], [4.316, 7.212, 23.721], [6.478, 0.002, 23.769], [-0.008, 7.212, 23.721], [2.154, 2.881, 23.773], [4.316, 1.441, 23.783], [6.478, 2.881, 23.773], [-0.008, 1.441, 23.783], [2.154, 5.766, 23.686], [4.316, 4.319, 23.725], [6.477, 5.766, 23.686], [-0.008, 4.319, 23.725]]}}, {"contact_face": "(100)", "contact_strains_percent": [1.8, 1.8], "area_angstrom2": 37.4, "formula": "Ga16Rh17Te16Zn14", "electron_barrier_eV": 1.27, "hole_barrier_eV": 0.69, "interface_energy_J_per_m2": 0.93, "rough_electron_barriers_at_the_semiconductors_upper_and_lower_faces_from_the_field_in_its_middle_eV": [1.04, 1.49], "k_mesh": [4, 4, 1], "largest_force_eV_per_angstrom": 0.091, "relaxation_settled": true, "thickest_mixed_layer_angstrom": 0.0, "contact_atoms": 33, "contact_atoms_over_3.6_angstrom_from_the_semiconductors": 24, "structure_from_the_learned_potential": {"lattice_angstrom": [[4.324, 4.324, 0.0], [-4.324, 4.324, 0.0], [-0.007, 0.0, 36.358]], "species": ["Rh", "Rh", "Rh", "Rh", "Ga", "Ga", "Ga", "Ga", "Rh", "Rh", "Te", "Te", "Zn", "Zn", "Te", "Te", "Zn", "Zn", "Te", "Te", "Zn", "Zn", "Te", "Te", "Zn", "Zn", "Te", "Te", "Zn", "Zn", "Te", "Te", "Zn", "Zn", "Te", "Te", "Zn", "Zn", "Te", "Te", "Rh", "Rh", "Rh", "Ga", "Ga", "Ga", "Ga", "Rh", "Rh", "Rh", "Rh", "Ga", "Ga", "Ga", "Ga", "Rh", "Rh", "Rh", "Rh", "Ga", "Ga", "Ga", "Ga"], "cartesian_positions_angstrom": [[-2.156, 6.492, -14.434], [-2.157, 2.17, -14.434], [0.006, 4.331, -14.435], [-4.319, 4.332, -14.429], [-2.15, 4.332, -12.884], [2.168, 4.332, -12.884], [0.007, 6.495, -12.806], [0.007, 2.17, -12.806], [-2.155, 6.493, -11.606], [-2.155, 2.17, -11.606], [-2.164, 4.332, -9.921], [2.16, 4.331, -9.921], [-0.003, 4.325, -8.405], [-4.326, 4.325, -8.405], [0.001, 2.164, -6.883], [0.001, 6.487, -6.884], [2.162, 6.486, -5.35], [2.162, 2.162, -5.35], [-2.162, 4.324, -3.822], [2.162, 4.324, -3.822], [4.324, 4.324, -2.293], [0.0, 4.324, -2.293], [0.0, 2.162, -0.764], [0.0, 6.486, -0.764], [2.162, 6.486, 0.764], [2.162, 2.162, 0.764], [-2.162, 4.324, 2.293], [2.162, 4.324, 2.293], [4.324, 4.324, 3.822], [0.0, 4.324, 3.822], [0.0, 2.162, 5.35], [0.0, 6.486, 5.35], [2.162, 6.484, 6.875], [2.162, 2.162, 6.875], [2.118, 4.322, 8.413], [-2.125, 4.322, 8.411], [4.318, 4.322, 9.811], [-0.006, 4.319, 10.032], [0.001, 6.542, 11.454], [0.0, 2.096, 11.456], [2.162, 6.486, 13.174], [2.162, 2.162, 13.175], [-0.0, 4.326, 13.231], [2.243, 4.325, 14.422], [-2.246, 4.325, 14.423], [-0.001, 2.138, 14.53], [-0.001, 6.513, 14.53], [-0.001, 0.005, 16.007], [2.161, 2.165, 16.058], [2.159, 6.49, 16.058], [0.0, 4.326, 16.088], [2.155, 4.328, 17.492], [-0.001, 6.485, 17.505], [-0.001, 2.17, 17.505], [-2.155, 4.328, 17.492], [2.161, 2.167, 18.996], [-0.001, 4.329, 18.986], [-0.001, 0.005, 18.964], [-2.163, 2.168, 18.996], [2.164, 4.331, 20.472], [-0.0, 6.495, 20.484], [-0.0, 2.166, 20.483], [-2.166, 4.331, 20.472]]}, "structure_relaxed_in_r2scan": {"lattice_angstrom": [[4.324, 4.324, 0.0], [-4.324, 4.324, 0.0], [-0.007, 0.003, 36.278]], "species": ["Rh", "Rh", "Rh", "Rh", "Ga", "Ga", "Ga", "Ga", "Rh", "Rh", "Te", "Te", "Zn", "Zn", "Te", "Te", "Zn", "Zn", "Te", "Te", "Zn", "Zn", "Te", "Te", "Zn", "Zn", "Te", "Te", "Zn", "Zn", "Te", "Te", "Zn", "Zn", "Te", "Te", "Zn", "Zn", "Te", "Te", "Rh", "Rh", "Rh", "Ga", "Ga", "Ga", "Ga", "Rh", "Rh", "Rh", "Rh", "Ga", "Ga", "Ga", "Ga", "Rh", "Rh", "Rh", "Rh", "Ga", "Ga", "Ga", "Ga"], "cartesian_positions_angstrom": [[-2.154, 6.486, -14.434], [-2.154, 2.162, -14.434], [0.008, 4.324, -14.347], [-4.316, 4.324, -14.363], [-2.16, 4.323, -12.837], [2.176, 4.323, -12.837], [0.008, 6.491, -12.843], [0.008, 2.156, -12.843], [-2.155, 6.485, -11.604], [-2.155, 2.162, -11.604], [-2.162, 4.323, -9.923], [2.164, 4.323, -9.923], [0.0, 4.323, -8.406], [-4.323, 4.323, -8.403], [0.0, 2.162, -6.874], [0.0, 6.484, -6.874], [2.162, 6.486, -5.35], [2.162, 2.162, -5.35], [-2.162, 4.324, -3.822], [2.162, 4.324, -3.822], [4.324, 4.324, -2.293], [0.0, 4.324, -2.293], [0.0, 2.162, -0.764], [0.0, 6.486, -0.764], [2.162, 6.486, 0.764], [2.162, 2.162, 0.764], [-2.162, 4.324, 2.293], [2.162, 4.324, 2.293], [4.324, 4.324, 3.822], [0.0, 4.324, 3.822], [0.0, 2.162, 5.35], [0.0, 6.486, 5.35], [2.162, 6.485, 6.877], [2.162, 2.161, 6.877], [2.119, 4.323, 8.417], [-2.121, 4.323, 8.418], [4.322, 4.324, 9.806], [-0.002, 4.323, 10.052], [0.001, 6.556, 11.5], [0.0, 2.091, 11.502], [2.162, 6.486, 13.181], [2.162, 2.163, 13.181], [0.0, 4.324, 13.19], [2.225, 4.325, 14.422], [-2.224, 4.325, 14.422], [0.001, 2.147, 14.534], [0.0, 6.503, 14.534], [0.0, 0.002, 15.968], [2.162, 2.164, 16.054], [2.162, 6.488, 16.054], [0.001, 4.326, 16.082], [2.162, 4.327, 17.461], [0.0, 6.49, 17.471], [0.0, 2.163, 17.471], [-2.161, 4.326, 17.461], [2.162, 2.165, 18.953], [0.0, 4.327, 18.987], [0.0, 0.003, 18.95], [-2.161, 2.165, 18.953], [2.162, 4.327, 20.465], [0.0, 6.489, 20.457], [0.0, 2.166, 20.457], [-2.161, 4.327, 20.465]]}}, {"contact_face": "(110)", "contact_strains_percent": [1.8, -4.0], "area_angstrom2": 74.8, "formula": "Ga42Rh42Te32Zn36", "electron_barrier_eV": 1.33, "hole_barrier_eV": 0.63, "interface_energy_J_per_m2": 1.0, "k_mesh": [4, 2, 1], "largest_force_eV_per_angstrom": 0.057, "relaxation_settled": true, "thickest_mixed_layer_angstrom": 0.0, "contact_atoms": 84, "contact_atoms_over_3.6_angstrom_from_the_semiconductors": 60, "structure_from_the_learned_potential": {"lattice_angstrom": [[4.324, 4.324, 0.0], [-8.647, 8.647, 0.0], [-1.445, 1.412, 41.648]], "species": ["Ga", "Ga", "Ga", "Ga", "Ga", "Ga", "Rh", "Rh", "Rh", "Rh", "Rh", "Rh", "Rh", "Rh", "Rh", "Rh", "Rh", "Ga", "Ga", "Rh", "Ga", "Ga", "Ga", "Ga", "Zn", "Zn", "Zn", "Zn", "Te", "Te", "Te", "Te", "Zn", "Zn", "Zn", "Zn", "Te", "Te", "Te", "Te", "Zn", "Zn", "Zn", "Zn", "Te", "Te", "Te", "Te", "Zn", "Zn", "Zn", "Zn", "Te", "Te", "Te", "Te", "Zn", "Zn", "Zn", "Zn", "Te", "Te", "Te", "Te", "Zn", "Zn", "Zn", "Zn", "Te", "Te", "Te", "Te", "Zn", "Zn", "Zn", "Zn", "Te", "Te", "Te", "Te", "Zn", "Zn", "Zn", "Zn", "Te", "Te", "Te", "Te", "Zn", "Zn", "Zn", "Zn", "Ga", "Ga", "Rh", "Ga", "Ga", "Ga", "Ga", "Rh", "Rh", "Rh", "Rh", "Rh", "Rh", "Rh", "Rh", "Rh", "Rh", "Ga", "Rh", "Ga", "Ga", "Ga", "Ga", "Ga", "Rh", "Ga", "Rh", "Ga", "Rh", "Ga", "Rh", "Ga", "Rh", "Ga", "Rh", "Ga", "Rh", "Ga", "Rh", "Ga", "Rh", "Ga", "Rh", "Ga", "Rh", "Ga", "Rh", "Ga", "Rh", "Ga", "Rh", "Ga", "Rh", "Ga", "Rh", "Ga", "Rh", "Ga", "Rh", "Ga"], "cartesian_positions_angstrom": [[-1.805, 6.14, -15.794], [-6.841, 6.877, -15.792], [-3.961, 3.992, -15.769], [-4.687, 9.023, -15.767], [-1.082, 1.096, -15.703], [1.084, 3.273, -15.702], [-2.163, 8.67, -15.875], [-4.324, 6.507, -15.884], [-5.053, 11.557, -15.858], [0.73, 5.782, -15.86], [-7.227, 9.414, -15.809], [-1.419, 3.6, -15.807], [-3.557, 10.144, -13.746], [-0.766, 7.193, -13.748], [-2.864, 5.116, -13.735], [-5.781, 7.899, -13.732], [2.164, 4.351, -13.647], [-6.048, 10.443, -13.635], [1.73, 6.905, -13.636], [0.007, 2.181, -13.53], [-5.356, 5.376, -13.538], [-3.289, 7.642, -13.533], [-8.299, 8.303, -13.496], [-0.346, 4.712, -13.494], [-1.85, 6.388, -11.563], [-2.481, 10.92, -11.558], [-1.353, 1.966, -11.409], [1.345, 2.358, -11.394], [-6.525, 8.734, -9.983], [-2.118, 4.243, -9.984], [-2.159, 8.65, -10.009], [2.166, 4.328, -9.847], [-0.009, 8.66, -8.465], [-4.309, 8.638, -8.463], [-8.595, 8.602, -8.348], [-0.049, 4.374, -8.352], [0.001, 2.165, -6.871], [-0.004, 6.531, -6.871], [-4.323, 6.487, -6.907], [-4.319, 10.768, -6.87], [-2.162, 10.809, -5.35], [2.162, 2.162, -5.35], [2.162, 6.486, -5.35], [-2.162, 6.486, -5.35], [-6.486, 8.647, -3.822], [2.162, 4.324, -3.822], [-2.162, 4.324, -3.822], [-2.162, 8.647, -3.822], [0.0, 8.647, -2.293], [-4.324, 8.647, -2.293], [4.324, 4.324, -2.293], [0.0, 4.324, -2.293], [-4.324, 6.486, -0.764], [-4.324, 10.809, -0.764], [0.0, 2.162, -0.764], [0.0, 6.486, -0.764], [2.162, 6.486, 0.764], [-2.162, 6.486, 0.764], [-2.162, 10.809, 0.764], [2.162, 2.162, 0.764], [-2.162, 4.324, 2.293], [-2.162, 8.647, 2.293], [-6.486, 8.647, 2.293], [2.162, 4.324, 2.293], [4.324, 4.324, 3.822], [0.0, 4.324, 3.822], [0.0, 8.647, 3.822], [-4.324, 8.647, 3.822], [0.0, 2.162, 5.35], [0.0, 6.486, 5.35], [-4.324, 6.486, 5.35], [-4.324, 10.809, 5.35], [-2.162, 10.811, 6.865], [2.157, 2.183, 6.875], [2.167, 6.461, 6.876], [-2.161, 6.482, 6.866], [-6.53, 8.656, 8.386], [-2.121, 4.311, 8.386], [-2.164, 8.647, 8.389], [2.158, 4.32, 8.445], [-4.376, 8.701, 9.862], [0.046, 8.588, 9.863], [4.319, 4.332, 9.983], [-0.001, 4.308, 9.986], [-4.33, 6.484, 11.357], [-0.088, 6.522, 11.506], [-4.242, 10.766, 11.504], [-0.002, 2.155, 11.533], [-2.376, 7.298, 12.921], [-1.954, 9.991, 12.923], [-6.382, 10.485, 13.077], [-2.27, 2.476, 13.078], [-4.684, 8.989, 15.011], [-3.954, 3.969, 15.01], [-2.158, 8.642, 15.046], [-1.024, 1.029, 15.046], [1.036, 3.284, 15.049], [-1.763, 6.046, 15.147], [-6.871, 6.914, 15.152], [-4.317, 6.479, 15.157], [-5.086, 11.508, 15.243], [0.773, 5.772, 15.249], [-7.167, 9.406, 15.259], [-1.471, 3.549, 15.261], [-3.578, 10.062, 17.327], [-0.743, 7.221, 17.328], [-2.888, 5.048, 17.376], [-5.757, 7.911, 17.377], [0.002, 2.155, 17.391], [-5.395, 5.401, 17.218], [2.163, 4.317, 17.4], [-3.248, 7.559, 17.218], [-3.968, 12.603, 17.284], [-0.353, 4.68, 17.286], [-6.115, 10.448, 17.305], [1.796, 6.836, 17.308], [-1.445, 3.603, 19.477], [-1.806, 6.127, 19.44], [-7.202, 9.355, 19.476], [1.081, 3.236, 19.456], [-4.324, 6.48, 19.466], [-4.675, 8.998, 19.445], [0.705, 5.768, 19.461], [0.354, 8.285, 19.446], [-5.028, 11.514, 19.46], [3.243, 5.4, 19.456], [-2.162, 8.641, 19.456], [-2.516, 11.155, 19.439], [-0.003, 2.158, 21.586], [-0.363, 4.68, 21.591], [-5.765, 7.919, 21.591], [-6.126, 10.444, 21.581], [-2.884, 5.038, 21.587], [-3.242, 7.558, 21.577], [2.159, 4.319, 21.575], [1.798, 6.842, 21.589], [-3.603, 10.081, 21.58], [-3.964, 12.605, 21.584], [-0.722, 7.2, 21.579], [-1.08, 9.72, 21.575], [-7.218, 9.378, 23.704], [1.07, 3.242, 23.726], [-4.317, 6.463, 23.704], [-4.685, 9.001, 23.708], [-1.444, 3.597, 23.711], [-1.8, 6.112, 23.72], [-5.054, 11.528, 23.688], [3.236, 5.407, 23.72], [-2.158, 8.638, 23.688], [-2.526, 11.163, 23.709], [0.718, 5.759, 23.701], [0.366, 8.276, 23.726]]}, "structure_relaxed_in_r2scan": {"lattice_angstrom": [[4.324, 4.324, 0.0], [-8.647, 8.647, 0.0], [-1.44, 1.414, 41.709]], "species": ["Ga", "Ga", "Ga", "Ga", "Ga", "Ga", "Rh", "Rh", "Rh", "Rh", "Rh", "Rh", "Rh", "Rh", "Rh", "Rh", "Rh", "Ga", "Ga", "Rh", "Ga", "Ga", "Ga", "Ga", "Zn", "Zn", "Zn", "Zn", "Te", "Te", "Te", "Te", "Zn", "Zn", "Zn", "Zn", "Te", "Te", "Te", "Te", "Zn", "Zn", "Zn", "Zn", "Te", "Te", "Te", "Te", "Zn", "Zn", "Zn", "Zn", "Te", "Te", "Te", "Te", "Zn", "Zn", "Zn", "Zn", "Te", "Te", "Te", "Te", "Zn", "Zn", "Zn", "Zn", "Te", "Te", "Te", "Te", "Zn", "Zn", "Zn", "Zn", "Te", "Te", "Te", "Te", "Zn", "Zn", "Zn", "Zn", "Te", "Te", "Te", "Te", "Zn", "Zn", "Zn", "Zn", "Ga", "Ga", "Rh", "Ga", "Ga", "Ga", "Ga", "Rh", "Rh", "Rh", "Rh", "Rh", "Rh", "Rh", "Rh", "Rh", "Rh", "Ga", "Rh", "Ga", "Ga", "Ga", "Ga", "Ga", "Rh", "Ga", "Rh", "Ga", "Rh", "Ga", "Rh", "Ga", "Rh", "Ga", "Rh", "Ga", "Rh", "Ga", "Rh", "Ga", "Rh", "Ga", "Rh", "Ga", "Rh", "Ga", "Rh", "Ga", "Rh", "Ga", "Rh", "Ga", "Rh", "Ga", "Rh", "Ga", "Rh", "Ga", "Rh", "Ga"], "cartesian_positions_angstrom": [[-1.803, 6.141, -15.81], [-6.846, 6.871, -15.812], [-3.967, 3.991, -15.762], [-4.683, 9.022, -15.764], [-1.084, 1.093, -15.699], [1.081, 3.275, -15.697], [-2.163, 8.668, -15.913], [-4.325, 6.506, -15.918], [-5.057, 11.555, -15.903], [0.73, 5.782, -15.903], [-7.235, 9.418, -15.843], [-1.415, 3.595, -15.84], [-3.549, 10.161, -13.768], [-0.778, 7.175, -13.766], [-2.85, 5.132, -13.76], [-5.8, 7.882, -13.76], [2.162, 4.351, -13.672], [-6.051, 10.43, -13.648], [1.725, 6.913, -13.646], [0.004, 2.181, -13.521], [-5.361, 5.365, -13.555], [-3.287, 7.647, -13.554], [-8.298, 8.304, -13.489], [-0.353, 4.706, -13.482], [-1.877, 6.386, -11.559], [-2.461, 10.921, -11.558], [-1.42, 1.922, -11.424], [1.405, 2.396, -11.41], [-6.536, 8.735, -9.969], [-2.112, 4.238, -9.973], [-2.162, 8.651, -10.003], [2.162, 4.324, -9.784], [-0.005, 8.659, -8.461], [-4.315, 8.638, -8.458], [-8.586, 8.6, -8.324], [-0.064, 4.374, -8.326], [0.0, 2.163, -6.86], [-0.006, 6.535, -6.86], [-4.324, 6.486, -6.907], [-4.317, 10.761, -6.859], [-2.162, 10.809, -5.35], [2.162, 2.162, -5.35], [2.162, 6.486, -5.35], [-2.162, 6.486, -5.35], [-6.486, 8.647, -3.822], [2.162, 4.324, -3.822], [-2.162, 4.324, -3.822], [-2.162, 8.647, -3.822], [0.0, 8.647, -2.293], [-4.324, 8.647, -2.293], [4.324, 4.324, -2.293], [0.0, 4.324, -2.293], [-4.324, 6.486, -0.764], [-4.324, 10.809, -0.764], [0.0, 2.162, -0.764], [0.0, 6.486, -0.764], [2.162, 6.486, 0.764], [-2.162, 6.486, 0.764], [-2.162, 10.809, 0.764], [2.162, 2.162, 0.764], [-2.162, 4.324, 2.293], [-2.162, 8.647, 2.293], [-6.486, 8.647, 2.293], [2.162, 4.324, 2.293], [4.324, 4.324, 3.822], [0.0, 4.324, 3.822], [0.0, 8.647, 3.822], [-4.324, 8.647, 3.822], [0.0, 2.162, 5.35], [0.0, 6.486, 5.35], [-4.324, 6.486, 5.35], [-4.324, 10.809, 5.35], [-2.162, 10.812, 6.864], [2.155, 2.188, 6.876], [2.168, 6.458, 6.877], [-2.162, 6.483, 6.865], [-6.535, 8.661, 8.37], [-2.117, 4.309, 8.37], [-2.164, 8.647, 8.374], [2.159, 4.322, 8.444], [-4.375, 8.715, 9.835], [0.046, 8.578, 9.836], [4.324, 4.328, 9.978], [-0.006, 4.317, 9.979], [-4.328, 6.485, 11.286], [-0.096, 6.533, 11.486], [-4.235, 10.759, 11.487], [-0.003, 2.159, 11.516], [-2.416, 7.23, 12.929], [-1.916, 10.054, 12.926], [-6.382, 10.511, 13.064], [-2.272, 2.449, 13.065], [-4.686, 8.994, 14.99], [-3.96, 3.968, 14.986], [-2.161, 8.646, 15.028], [-1.02, 1.033, 15.054], [1.022, 3.283, 15.055], [-1.756, 6.045, 15.146], [-6.886, 6.917, 15.15], [-4.321, 6.482, 15.172], [-5.108, 11.491, 15.262], [0.788, 5.794, 15.259], [-7.154, 9.418, 15.269], [-1.49, 3.544, 15.268], [-3.574, 10.057, 17.341], [-0.749, 7.229, 17.337], [-2.886, 5.051, 17.4], [-5.76, 7.911, 17.4], [0.0, 2.157, 17.41], [-5.393, 5.402, 17.199], [2.162, 4.319, 17.414], [-3.252, 7.56, 17.199], [-3.97, 12.609, 17.264], [-0.353, 4.678, 17.263], [-6.12, 10.446, 17.311], [1.797, 6.841, 17.308], [-1.446, 3.603, 19.511], [-1.805, 6.128, 19.433], [-7.201, 9.358, 19.514], [1.078, 3.238, 19.451], [-4.324, 6.482, 19.503], [-4.675, 8.999, 19.442], [0.704, 5.772, 19.479], [0.352, 8.286, 19.441], [-5.029, 11.516, 19.479], [3.244, 5.402, 19.452], [-2.161, 8.641, 19.475], [-2.517, 11.156, 19.433], [-0.002, 2.159, 21.615], [-0.364, 4.68, 21.609], [-5.763, 7.92, 21.619], [-6.125, 10.445, 21.598], [-2.884, 5.038, 21.61], [-3.24, 7.559, 21.597], [2.16, 4.321, 21.583], [1.799, 6.844, 21.606], [-3.601, 10.082, 21.587], [-3.962, 12.606, 21.604], [-0.722, 7.2, 21.593], [-1.08, 9.72, 21.594], [-7.216, 9.378, 23.724], [1.071, 3.242, 23.771], [-4.313, 6.464, 23.725], [-4.682, 9.003, 23.752], [-1.444, 3.599, 23.728], [-1.799, 6.111, 23.763], [-5.05, 11.53, 23.689], [3.238, 5.408, 23.762], [-2.158, 8.637, 23.692], [-2.523, 11.161, 23.753], [0.721, 5.759, 23.7], [0.368, 8.278, 23.771]]}}, {"contact_face": "(100)", "contact_strains_percent": [1.8, 1.8], "area_angstrom2": 93.5, "formula": "Ga45Rh48Te41Zn40", "electron_barrier_eV": 1.4, "hole_barrier_eV": 0.56, "interface_energy_J_per_m2": 1.13, "rough_electron_barriers_at_the_semiconductors_upper_and_lower_faces_from_the_field_in_its_middle_eV": [1.23, 1.57], "k_mesh": [4, 4, 1], "largest_force_eV_per_angstrom": 0.115, "relaxation_settled": true, "thickest_mixed_layer_angstrom": 1.2, "contact_atoms": 93, "contact_atoms_over_3.6_angstrom_from_the_semiconductors": 62, "structure_from_the_learned_potential": {"lattice_angstrom": [[4.324, 8.647, 0.0], [-8.647, 4.324, 0.0], [-3.105, 0.87, 39.27]], "species": ["Ga", "Ga", "Ga", "Ga", "Ga", "Ga", "Ga", "Ga", "Ga", "Ga", "Rh", "Rh", "Rh", "Rh", "Rh", "Rh", "Rh", "Rh", "Rh", "Rh", "Ga", "Ga", "Ga", "Zn", "Zn", "Ga", "Ga", "Zn", "Zn", "Zn", "Rh", "Te", "Te", "Te", "Te", "Te", "Zn", "Zn", "Zn", "Zn", "Zn", "Te", "Te", "Te", "Te", "Te", "Zn", "Zn", "Zn", "Zn", "Zn", "Te", "Te", "Te", "Te", "Te", "Zn", "Zn", "Zn", "Zn", "Zn", "Te", "Te", "Te", "Te", "Te", "Zn", "Zn", "Zn", "Zn", "Zn", "Te", "Te", "Te", "Te", "Te", "Zn", "Zn", "Zn", "Zn", "Zn", "Te", "Te", "Te", "Te", "Te", "Zn", "Zn", "Zn", "Zn", "Zn", "Te", "Te", "Te", "Te", "Te", "Zn", "Zn", "Zn", "Zn", "Zn", "Te", "Te", "Te", "Te", "Te", "Te", "Rh", "Rh", "Rh", "Rh", "Rh", "Rh", "Rh", "Ga", "Ga", "Ga", "Ga", "Ga", "Ga", "Ga", "Ga", "Ga", "Ga", "Rh", "Rh", "Rh", "Rh", "Rh", "Rh", "Rh", "Rh", "Rh", "Rh", "Ga", "Ga", "Ga", "Ga", "Ga", "Ga", "Ga", "Ga", "Ga", "Ga", "Rh", "Rh", "Rh", "Rh", "Rh", "Rh", "Rh", "Rh", "Rh", "Rh", "Ga", "Ga", "Ga", "Ga", "Ga", "Ga", "Ga", "Ga", "Ga", "Ga", "Rh", "Rh", "Rh", "Rh", "Rh", "Rh", "Rh", "Rh", "Rh", "Rh"], "cartesian_positions_angstrom": [[-0.004, 10.769, -15.505], [-0.846, 4.707, -15.433], [-3.486, 8.194, -15.428], [-3.907, 5.154, -15.432], [-0.423, 7.74, -15.438], [-6.95, 5.587, -15.403], [2.615, 7.31, -15.41], [-3.053, 11.228, -15.366], [-1.276, 1.668, -15.37], [-6.49, 8.612, -15.32], [-2.166, 6.449, -14.119], [-2.609, 3.383, -14.03], [-1.724, 9.513, -14.019], [-5.609, 3.876, -13.992], [1.278, 9.019, -14.008], [-5.238, 6.875, -13.942], [0.904, 6.023, -13.953], [-4.327, 12.932, -13.899], [0.366, 2.984, -13.816], [-4.708, 9.921, -13.819], [-0.001, 10.774, -12.683], [-3.457, 8.18, -12.522], [-0.89, 4.724, -12.518], [-3.907, 5.138, -12.505], [-0.41, 7.768, -12.509], [-6.917, 5.603, -12.466], [2.576, 7.289, -12.45], [-6.498, 8.585, -12.343], [-2.95, 11.188, -12.312], [-1.392, 1.722, -12.318], [-2.162, 6.471, -11.331], [2.254, 8.77, -10.108], [-6.584, 4.194, -10.096], [-2.176, 8.645, -9.827], [-2.142, 4.31, -9.82], [2.168, 4.502, -9.792], [0.082, 8.646, -8.461], [-4.408, 4.312, -8.466], [-4.331, 12.964, -8.449], [-4.338, 8.627, -8.343], [0.027, 4.326, -8.342], [0.0, 10.805, -6.906], [-4.342, 6.441, -6.872], [-4.317, 10.834, -6.862], [-0.001, 2.131, -6.868], [0.014, 6.522, -6.864], [2.162, 6.486, -5.35], [-2.162, 2.162, -5.35], [-2.162, 6.486, -5.35], [-2.162, 10.809, -5.35], [-6.486, 6.486, -5.35], [2.162, 8.647, -3.822], [-2.162, 4.324, -3.822], [-2.162, 8.647, -3.822], [-6.486, 4.324, -3.822], [-6.486, 8.647, -3.822], [-4.324, 8.647, -2.293], [0.0, 0.0, -2.293], [0.0, 4.324, -2.293], [0.0, 8.647, -2.293], [-4.324, 4.324, -2.293], [-4.324, 10.809, -0.764], [0.0, 2.162, -0.764], [0.0, 6.486, -0.764], [0.0, 10.809, -0.764], [-4.324, 6.486, -0.764], [-2.162, 6.486, 0.764], [-2.162, 10.809, 0.764], [-6.486, 6.486, 0.764], [2.162, 6.486, 0.764], [-2.162, 2.162, 0.764], [-2.162, 8.647, 2.293], [-6.486, 4.324, 2.293], [-6.486, 8.647, 2.293], [2.162, 8.647, 2.293], [-2.162, 4.324, 2.293], [0.0, 4.324, 3.822], [0.0, 8.647, 3.822], [-4.324, 4.324, 3.822], [-4.324, 8.647, 3.822], [-8.647, 4.324, 3.822], [0.0, 6.486, 5.35], [0.0, 10.809, 5.35], [-4.324, 6.486, 5.35], [-4.324, 10.809, 5.35], [0.0, 2.162, 5.35], [-6.48, 6.52, 6.884], [2.164, 6.48, 6.899], [-2.164, 2.069, 6.89], [-2.167, 6.452, 6.826], [-2.163, 10.891, 6.859], [-2.112, 8.66, 8.256], [-2.268, 4.288, 8.336], [2.14, 4.328, 8.455], [-6.458, 4.38, 8.471], [2.23, 8.592, 8.525], [-4.185, 8.665, 9.855], [-0.043, 8.678, 9.881], [-0.18, 4.251, 9.926], [-4.309, 4.286, 10.042], [-8.527, 4.456, 10.147], [-0.515, 6.552, 11.383], [-3.707, 10.785, 11.446], [-4.054, 6.531, 11.462], [-0.593, 2.22, 11.561], [-0.078, 10.696, 11.554], [2.097, 4.615, 12.166], [-1.96, 10.235, 13.431], [-2.243, 6.75, 13.45], [1.09, 9.615, 13.644], [0.748, 6.365, 13.663], [-4.9, 10.342, 13.71], [-5.17, 7.248, 13.706], [0.474, 3.287, 13.753], [-0.603, 8.239, 14.776], [2.494, 7.857, 14.796], [-1.021, 5.021, 14.829], [-1.412, 2.117, 14.85], [-3.438, 8.62, 14.834], [-3.923, 5.506, 14.914], [-6.925, 5.93, 14.922], [-3.168, 11.721, 14.935], [-4.464, 2.598, 14.925], [2.088, 4.693, 15.118], [-5.704, 4.271, 16.379], [-2.734, 3.866, 16.418], [-0.037, 0.397, 16.424], [-2.214, 6.875, 16.403], [-1.805, 9.888, 16.416], [1.271, 9.473, 16.481], [0.788, 6.467, 16.507], [-4.847, 10.351, 16.523], [0.293, 3.42, 16.549], [-5.264, 7.307, 16.537], [2.519, 7.748, 17.91], [2.062, 4.725, 17.958], [-6.999, 6.022, 17.924], [-3.107, 11.635, 17.907], [-0.501, 8.181, 17.88], [-0.954, 5.165, 17.906], [-1.391, 2.122, 17.923], [-3.533, 8.607, 17.891], [-3.963, 5.588, 17.91], [-4.401, 2.541, 17.904], [0.778, 6.456, 19.445], [0.333, 3.429, 19.438], [-0.08, 0.403, 19.396], [-4.839, 10.347, 19.416], [-2.234, 6.88, 19.366], [-2.685, 3.86, 19.419], [1.215, 9.479, 19.402], [-5.267, 7.31, 19.414], [-5.702, 4.276, 19.367], [-1.81, 9.9, 19.358], [2.508, 7.748, 20.888], [2.072, 4.722, 20.889], [-7.003, 6.02, 20.876], [-3.106, 11.639, 20.854], [-0.514, 8.178, 20.87], [-0.951, 5.156, 20.898], [-1.386, 2.133, 20.886], [-3.536, 8.609, 20.864], [-3.967, 5.586, 20.871], [-4.4, 2.562, 20.877], [0.774, 6.458, 22.398], [0.333, 3.436, 22.36], [-0.094, 0.402, 22.323], [-4.845, 10.343, 22.324], [-2.235, 6.876, 22.328], [-2.677, 3.858, 22.398], [1.214, 9.481, 22.338], [-5.271, 7.313, 22.3], [-5.7, 4.287, 22.307], [-1.801, 9.907, 22.297]]}, "structure_relaxed_in_r2scan": {"lattice_angstrom": [[4.324, 8.647, 0.0], [-8.647, 4.324, 0.0], [-3.1, 0.864, 39.278]], "species": ["Ga", "Ga", "Ga", "Ga", "Ga", "Ga", "Ga", "Ga", "Ga", "Ga", "Rh", "Rh", "Rh", "Rh", "Rh", "Rh", "Rh", "Rh", "Rh", "Rh", "Ga", "Ga", "Ga", "Zn", "Zn", "Ga", "Ga", "Zn", "Zn", "Zn", "Rh", "Te", "Te", "Te", "Te", "Te", "Zn", "Zn", "Zn", "Zn", "Zn", "Te", "Te", "Te", "Te", "Te", "Zn", "Zn", "Zn", "Zn", "Zn", "Te", "Te", "Te", "Te", "Te", "Zn", "Zn", "Zn", "Zn", "Zn", "Te", "Te", "Te", "Te", "Te", "Zn", "Zn", "Zn", "Zn", "Zn", "Te", "Te", "Te", "Te", "Te", "Zn", "Zn", "Zn", "Zn", "Zn", "Te", "Te", "Te", "Te", "Te", "Zn", "Zn", "Zn", "Zn", "Zn", "Te", "Te", "Te", "Te", "Te", "Zn", "Zn", "Zn", "Zn", "Zn", "Te", "Te", "Te", "Te", "Te", "Te", "Rh", "Rh", "Rh", "Rh", "Rh", "Rh", "Rh", "Ga", "Ga", "Ga", "Ga", "Ga", "Ga", "Ga", "Ga", "Ga", "Ga", "Rh", "Rh", "Rh", "Rh", "Rh", "Rh", "Rh", "Rh", "Rh", "Rh", "Ga", "Ga", "Ga", "Ga", "Ga", "Ga", "Ga", "Ga", "Ga", "Ga", "Rh", "Rh", "Rh", "Rh", "Rh", "Rh", "Rh", "Rh", "Rh", "Rh", "Ga", "Ga", "Ga", "Ga", "Ga", "Ga", "Ga", "Ga", "Ga", "Ga", "Rh", "Rh", "Rh", "Rh", "Rh", "Rh", "Rh", "Rh", "Rh", "Rh"], "cartesian_positions_angstrom": [[-0.005, 10.776, -15.484], [-0.838, 4.706, -15.406], [-3.498, 8.198, -15.399], [-3.912, 5.156, -15.399], [-0.421, 7.745, -15.407], [-6.95, 5.605, -15.364], [2.612, 7.3, -15.372], [-3.058, 11.236, -15.332], [-1.275, 1.673, -15.336], [-6.491, 8.61, -15.278], [-2.163, 6.452, -14.136], [-2.593, 3.391, -14.033], [-1.74, 9.51, -14.035], [-5.608, 3.881, -13.976], [1.275, 9.02, -13.999], [-5.226, 6.881, -13.917], [0.902, 6.016, -13.927], [-4.329, 12.938, -13.9], [0.373, 2.983, -13.796], [-4.707, 9.923, -13.801], [-0.001, 10.772, -12.674], [-3.432, 8.159, -12.493], [-0.907, 4.749, -12.493], [-3.892, 5.14, -12.478], [-0.425, 7.766, -12.483], [-6.921, 5.594, -12.434], [2.583, 7.308, -12.434], [-6.488, 8.59, -12.32], [-2.934, 11.18, -12.276], [-1.396, 1.734, -12.277], [-2.16, 6.465, -11.278], [2.268, 8.72, -10.122], [-6.594, 4.235, -10.103], [-2.189, 8.776, -9.894], [-2.126, 4.168, -9.881], [2.166, 4.462, -9.787], [0.047, 8.623, -8.477], [-4.37, 4.336, -8.478], [-4.33, 12.96, -8.432], [-4.315, 8.62, -8.356], [0.001, 4.33, -8.349], [-0.0, 10.805, -6.93], [-4.338, 6.445, -6.876], [-4.319, 10.825, -6.862], [-0.001, 2.132, -6.866], [0.01, 6.517, -6.87], [2.162, 6.486, -5.35], [-2.162, 2.162, -5.35], [-2.162, 6.486, -5.35], [-2.162, 10.809, -5.35], [-6.486, 6.486, -5.35], [2.162, 8.647, -3.822], [-2.162, 4.324, -3.822], [-2.162, 8.647, -3.822], [-6.486, 4.324, -3.822], [-6.486, 8.647, -3.822], [-4.324, 8.647, -2.293], [0.0, 0.0, -2.293], [0.0, 4.324, -2.293], [0.0, 8.647, -2.293], [-4.324, 4.324, -2.293], [-4.324, 10.809, -0.764], [0.0, 2.162, -0.764], [0.0, 6.486, -0.764], [0.0, 10.809, -0.764], [-4.324, 6.486, -0.764], [-2.162, 6.486, 0.764], [-2.162, 10.809, 0.764], [-6.486, 6.486, 0.764], [2.162, 6.486, 0.764], [-2.162, 2.162, 0.764], [-2.162, 8.647, 2.293], [-6.486, 4.324, 2.293], [-6.486, 8.647, 2.293], [2.162, 8.647, 2.293], [-2.162, 4.324, 2.293], [0.0, 4.324, 3.822], [0.0, 8.647, 3.822], [-4.324, 4.324, 3.822], [-4.324, 8.647, 3.822], [-8.647, 4.324, 3.822], [0.0, 6.486, 5.35], [0.0, 10.809, 5.35], [-4.324, 6.486, 5.35], [-4.324, 10.809, 5.35], [0.0, 2.162, 5.35], [-6.478, 6.523, 6.876], [2.165, 6.494, 6.892], [-2.163, 2.068, 6.894], [-2.168, 6.455, 6.83], [-2.162, 10.896, 6.86], [-2.125, 8.667, 8.263], [-2.237, 4.287, 8.336], [2.149, 4.34, 8.422], [-6.443, 4.389, 8.465], [2.236, 8.596, 8.532], [-4.204, 8.682, 9.85], [-0.048, 8.714, 9.881], [-0.136, 4.25, 9.907], [-4.284, 4.279, 10.023], [-8.506, 4.481, 10.133], [-0.527, 6.564, 11.38], [-3.684, 10.801, 11.453], [-4.049, 6.526, 11.451], [-0.559, 2.245, 11.548], [-0.038, 10.718, 11.571], [2.095, 4.634, 12.2], [-1.979, 10.214, 13.414], [-2.268, 6.757, 13.415], [1.031, 9.572, 13.684], [0.71, 6.371, 13.67], [-4.888, 10.355, 13.721], [-5.152, 7.232, 13.704], [0.484, 3.302, 13.774], [-0.644, 8.222, 14.797], [2.485, 7.863, 14.784], [-1.042, 5.012, 14.812], [-1.415, 2.095, 14.789], [-3.444, 8.622, 14.83], [-3.928, 5.506, 14.92], [-6.928, 5.904, 14.896], [-3.165, 11.717, 14.933], [-4.467, 2.595, 14.932], [2.093, 4.698, 15.114], [-5.699, 4.264, 16.378], [-2.724, 3.868, 16.42], [-0.044, 0.393, 16.426], [-2.213, 6.878, 16.412], [-1.818, 9.891, 16.438], [1.264, 9.472, 16.5], [0.785, 6.458, 16.525], [-4.859, 10.347, 16.537], [0.292, 3.424, 16.557], [-5.276, 7.305, 16.541], [2.516, 7.752, 17.905], [2.057, 4.72, 17.954], [-7.008, 6.015, 17.908], [-3.109, 11.644, 17.897], [-0.505, 8.186, 17.878], [-0.963, 5.164, 17.899], [-1.39, 2.119, 17.907], [-3.536, 8.605, 17.883], [-3.966, 5.581, 17.895], [-4.402, 2.541, 17.896], [0.772, 6.46, 19.456], [0.332, 3.431, 19.449], [-0.074, 0.403, 19.419], [-4.84, 10.344, 19.418], [-2.241, 6.884, 19.38], [-2.686, 3.865, 19.433], [1.224, 9.484, 19.422], [-5.269, 7.305, 19.416], [-5.702, 4.274, 19.372], [-1.813, 9.898, 19.383], [2.51, 7.748, 20.902], [2.069, 4.724, 20.898], [-7.004, 6.02, 20.892], [-3.109, 11.64, 20.871], [-0.513, 8.181, 20.886], [-0.951, 5.157, 20.915], [-1.385, 2.132, 20.903], [-3.539, 8.611, 20.878], [-3.967, 5.587, 20.884], [-4.402, 2.564, 20.894], [0.777, 6.462, 22.419], [0.338, 3.438, 22.38], [-0.094, 0.409, 22.354], [-4.846, 10.344, 22.326], [-2.235, 6.878, 22.349], [-2.674, 3.855, 22.414], [1.214, 9.481, 22.359], [-5.271, 7.321, 22.301], [-5.698, 4.294, 22.316], [-1.802, 9.904, 22.322]]}}], "notes_on_the_results": {"notes": ["in cell 2 the two interfaces together are rich in the semiconductor's anions, as the search could choose among a face's endings and add atoms; a real contact with fewer to draw on could have another barrier", "the search could add or remove atoms at the chemical potentials given, as if from a reservoir, and the interface energy includes what that gained; had the two crystals been their only source, with pure elements left over, the same cells would give 1.19 J/m², or less if those elements reacted in turn", "the calculated gap is 0.2 to 0.4 eV narrower than the measured one"]}, "run_times": ["structure search with the learned potential PET-MAD, 5 runs (63 to 174 atoms): 448 to 976 s each on 16 vCPUs (AMD EPYC).", "r²SCAN relaxation in our DFT code, 4 runs (63 to 174 atoms): 44 to 1,435 s each on 16 vCPUs (AMD EPYC, Intel Xeon).", "r²SCAN single point in our DFT code (148 atoms): 792 s on 60 vCPUs (Intel Xeon).", "r²SCAN single point in our DFT code, 2 runs (63 to 152 atoms): 50 to 181 s each on 16 vCPUs (AMD EPYC).", "r²SCAN single point in our DFT code (174 atoms): 244 s on 60 vCPUs (AMD EPYC)."]}